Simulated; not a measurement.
{"formula": "Sr5CaAl2O8F2", "space_group": "Fmm2", "property": "point defect", "of": {"defect": "Ca vacancy"}, "method": {"name": "HSE06 supercell at one k-point, with the atoms held where r²SCAN left them after a search in PBEsol, and corrected for its size", "program": "VASP 6.6.1, with our DFT code for the band gap and the permittivities, and pydefect 0.10.1 for the correction", "known_error": "This sort of defect wasn't checked systematically, but donors' levels deeper than 0.1 eV were 0.3 eV from measured ones on average, and anion vacancies' 0.5 eV; it binds localised holes less deeply than our study in r²SCAN, by up to 2 eV in the widest gaps."}, "notes": ["Charges from +2 to −2 were calculated, in a supercell of 72 atoms whose images lie 9.5 Å apart. There, at one mean-value k-point, away from Γ, VASP relaxed 30 defect structures with PBEsol, and then, with r²SCAN, the best at each charge that the defect held. A relaxation stops, often at its first step in the second functional, once it is predicted to gain under 4 meV more in the first or 8 meV in the second, and that gain is counted. One that runs out of steps may have up to 50 meV left. The size correction (after Kumagai and Oba) uses a static permittivity of 16.1 to 17.1 by axis.", "At a charge of 0 or above, the vacancy's holes can bond the anions around it in many ways. So further starting structures brought those anions together, or moved one towards the empty site. The most promising new structures, if any, were also relaxed in r²SCAN, and count where it finds them clearly lower. A still lower one isn't ruled out.", "Only the nearest neighbours are listed, so longer bonds may be left out.", "The remaining notes are on the crystal's structure and ground state.", "The gap in r²SCAN is typically 20 to 30% too narrow, by our tests."], "caution": "Some of these results are doubtful; see the notes after them.", "structure": {"cell": {"a": 9.514, "b": 11.077, "c": 9.41}, "sites": [["Sr", "4a", 0, 0, 0], ["Sr", "8b", 0.25, 0.25, 0.0903], ["Sr", "8d", 0.1678, 0, 0.3359], ["Ca", "4a", 0, 0, 0.6623], ["Al", "8c", 0, 0.2497, 0.3366], ["O", "8c", 0, 0.1471, 0.4831], ["O", "8c", 0, 0.1466, 0.1934], ["O", "16e", 0.1418, 0.1473, 0.8327], ["F", "8d", 0.2441, 0, 0.5872]], "relaxed_in": "r²SCAN", "starting_structure": "a calculated one from the Materials Project"}, "values": {"host_band_gap_eV": 5.99, "stable_charges": [1, -1, -2], "transition_levels": [{"charges": "+1/-1", "above_valence_band_eV": 0.62, "below_conduction_band_eV": 5.37}, {"charges": "-1/-2", "above_valence_band_eV": 0.84, "below_conduction_band_eV": 5.16}]}, "ground_state": {"method": "r²SCAN", "program": "our DFT code", "energy_above_hull_meV_per_atom": 9, "magnetic_order": "none"}, "notes_on_the_results": {"notes": ["VASP then ran HSE06 on four of the defect's structures and on the perfect cell, with the atoms held. Those are the states that were stable in r²SCAN or might become so, and the hybrid hasn't tested any other charge. The valence-band top is the perfect cell's highest level, moved by r²SCAN's step from its k-point to the true top, and the gap of 6.0 eV is HSE06's by our DFT code.", "As the Fermi level rises through the gap, the defect's charge goes from +1 to −1, then −2. (+1/−1) lies 0.62 eV above the valence-band top and 5.37 eV below the conduction-band bottom. It takes more than one electron at once (negative U), and there the charge 0 lies 0.19 eV higher. (−1/−2) lies 0.84 eV above the valence-band top and 5.16 eV below the conduction-band bottom.", "Counting from the valence-band top, the study from r²SCAN's energies, in the same gap, has (+1/−1) unsettled at 0.20 eV; (−1/−2) at 1.48 eV. That study's energy at a charge of −1 isn't plain r²SCAN's, whose self-interaction tends to spread a carrier. The trapped hole's energy is taken from its orbital, as calculated in the same structure without that carrier. Not all of that study's levels are settled.", "At a charge of −2, its 6 nearest O (at first 2.35 to 2.66 Å away) move about 0.2 Å outwards, and its 2 nearest F (at first 2.43 Å away) move about 0.1 Å outwards. At a charge of −1, with one unpaired electron and 89% of the atoms' spin on two O, its 6 nearest O (at first 2.35 to 2.66 Å away) move about 0.2 Å outwards, and its 2 nearest F (at first 2.43 Å away) move about 0.1 Å outwards. At a charge of +1, with one unpaired electron and 87% of the atoms' spin on two O, one O atom nearby moves 2.8 Å, into the empty site, and then has 1 O at 1.38 Å.", "At a charge of +1, HSE06 leaves a force of 2.3 eV/Å, net of any in the perfect cell, on an atom, so that state might gain up to some tenths of an eV by relaxing. With self-interaction taken out, the study in r²SCAN traps a hole 1.48 eV from the valence-band top, at a charge of −1. Methods can differ by half an eV or more on such a carrier, even on one structure.", "HSE06 often makes so wide a gap too narrow, by a few tenths of an eV or, in the widest, by over 2 eV, so levels may lie further from one edge or both than is given, and one just inside the true gap may be missed."]}, "run_times": {"this_property": ["Our DFT code, r²SCAN single point (18 atoms, 36 k-points): 14 s on 4 vCPUs (Intel Xeon).", "Our DFT code, HSE06 single point with band energies (18 atoms, 3×3×3 k-mesh, bands at 2 k-points): 69 s on 16 vCPUs (Intel Xeon).", "Our DFT code, r²SCAN single point with band energies (18 atoms, 75 k-points, bands at 4 k-points): 16 s on 4 vCPUs (Intel Xeon).", "Our DFT code, r²SCAN DFPT Γ-point phonons, permittivity and Born charges with their ground state (18 atoms, 36 k-points, further k-points of its own for the field's response): 35 s on 16 vCPUs (AMD EPYC).", "pydefect, finite-size charge corrections, 33 runs: 2 to 3 s each on 4 vCPUs, summing to 84 s.", "Its runs, timed or not, include those on the perfect crystal, and the semilocal search for the defect's structures."]}}